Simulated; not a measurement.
{"step": "Ni(iPr-dad)* → Ni(CH3CH(CH3)NCHCHNC(CH3)CH3)* + H*", "abbreviations": {"iPr-dad": "1,4-diisopropyl-1,4-diazabutadiene, C8H16N2"}, "face": "NiSi(111)", "about": "Part of a network of reactions for the thermal atomic layer deposition of NiSi on itself. The slab was cut from the crystal at rev-vdW-DF2's lattice (a = 5.156, b = 3.364, c = 5.600 Å), and is 8.2 Å thick, with its lowest 57% of atoms held and Ni and Si outermost. In rev-vdW-DF2 it had the lowest surface energy, by only 1 to 3%, of 39 endings of 9 low-index faces that aren't polar, each in its smallest cell, at chemical potentials midway between those of the film's equilibria with its two neighbouring solids. In rev-vdW-DF2's tests of this slab with Cl, CO and an adatom, a finer k-mesh than the energies' moved an energy of adsorption by up to 0.01 eV (0.8%), a wider cell (where the site was the same) by 0.009 eV (0.7%), and more held layers by 0.03 eV (2.3%), where the percentages are of those energies' mean size.", "method": "Plane-wave PAW DFT in our DFT code. rev-vdW-DF2 made the structures and vibrations, from starts that learned potentials proposed, and r²SCAN+rVV10, optB88-vdW and RPBE are single points on those structures. optB88-vdW is close kin to rev-vdW-DF2, so their agreement shows little, and RPBE has no dispersion, so it binds large fragments too weakly. A star marks what is adsorbed. Each fragment is alone in its cell on a clean face, where a film that grows is crowded and rough. Energies are electronic, with no zero-point energy unless they say so. The slab is Ni56Si64, with its lowest 68 atoms held, in a cell of 1.54 nm² by 27.5 Å, with a dipole correction. Its k-mesh is 2×2 shifted for structures and 3×3 shifted for energies, which are extrapolated from a Gaussian smearing of 0.2 eV. Each energy had a search for lower electronic states. rev-vdW-DF2's also tested for a magnet, and the other methods have spin only where it found one. Wavenumbers are with the slab held still, so by the reduced mass the stretch of a bond to one of its atoms is too low, by up to about half where that atom is much the lighter. Reactants and products are each at their lowest found, and apart, from runs that aren't among those timed here. Atoms count as bonded within 1.22 times the sum of their covalent radii plus 0.1 Å, and hollows of different stacking aren't told apart.", "search": "The learned potential PET-MAD began 18 scans and 40 guesses with the bonds half made, and refined the lowest, which it also tried at 24 other places. Another learned potential climbed from 32 copies of the lowest tops. A second search began from a low pose of Ni(iPr-dad)* that DFT had relaxed, and DFT also tried pulling that apart. DFT tried 3 of the lowest paths, and a lower one may exist. Moves between sites and conformers are taken to be faster than the step. One calculator jumped between all these structures, which is the likely cause of any warning on its trajectory's energy.", "known_errors": ["Against 15 barriers of small molecules on Ru, Rh, Ir and NiAl, derived from measurements (three are those of functionals that match molecular beams, one of them RPBE), the mean absolute error was 0.41 eV (46% of the mean size) in rev-vdW-DF2, 0.50 (55%) in r²SCAN+rVV10, 0.35 (39%) in optB88-vdW and 0.16 (18%) in RPBE. On average rev-vdW-DF2 put the 7 from the gas 0.56 eV (77%) too low, the 5 splittings on the surface 0.29 eV (31%) too low and the 3 recombinations 0.28 eV (22%) too high. In rev-vdW-DF2, 29 differences between them of over 0.2 eV (0.87 on average) were 58% off, and 86% had the right sign. So rev-vdW-DF2 missed our pass mark (0.2 eV and 25%, with differences under 50% off and 85% right in sign). RPBE met it. Trends between faces are barely tested. No measured case had a halogen, a precursor or a large ligand, or was on Mo or a silicide.", "In all 26 whole reactions that were checked against tabulated enthalpies (of metal halides, carbonyls and RuO₄), all four methods put the way from the gaseous precursor to the film too far uphill, by a mean 1.6 to 1.9 eV a molecule (47% to 57% of the mean size). Their spread doesn't show this error, and how it's shared among the steps is unknown.", "A random 162 steps were searched again on PET-MAD alone, about three times as hard and from another seed. In rev-vdW-DF2 its top was over 0.1 eV lower (about 14% of a typical barrier) in 24, and that much higher in 11. Only 10 of the lower ones were converged saddles that lead to the products, and those were at most 0.5 eV lower.", "As a test of the program alone, VASP made r²SCAN+rVV10 single points on the same structures for 1099 steps of smaller fragments without spin. Its barriers differed from our DFT code's by a mean 0.004 eV (0.6% of their mean size), and by at most 0.03."], "outcome": "The top is a saddle that was converged on DFT's forces, with a negative curvature along its mode. DFT relaxations from its two sides gave the structures before and after it. Those could stop at 0.05 eV/Å, so either may be a shelf and no true minimum.", "top_above_the_reactants_eV": {"rev-vdW-DF2": 0.96, "r²SCAN+rVV10": 1.02, "optB88-vdW": 0.96, "RPBE": 0.98, "range": "0.06 eV, 6% of their mean size (0.06 eV without RPBE)"}, "reaction_energy_eV": {"rev-vdW-DF2": -0.05, "r²SCAN+rVV10": -0.24, "optB88-vdW": -0.01, "RPBE": 0.19, "range": "0.43 eV, 351% of their mean size (0.23 eV without RPBE)", "signs": "differ, but only by RPBE's"}, "rates": {"about": "By transition-state theory, at kT/h over the highest in free energy of the top and the two sides, with no tunnelling, diffusion or count of equivalent paths. Where two fragments meet, a constant is per site, and is to be multiplied by both coverages. The adsorbate's atoms vibrate harmonically on a rigid slab, with imaginary modes and those under 50 cm⁻¹ raised to that, which understates the entropy of what is loosely bound.", "°C": [200, 300, 400], "forward": {"rev-vdW-DF2_zero_point_change_to_the_top_eV": -0.19, "rev-vdW-DF2_prefactor_over_the_top_at_300_°C_per_s": "3.6e+12", "log10_rate_constant_per_s": {"rev-vdW-DF2": [4.3, 5.8, 6.8], "r²SCAN+rVV10": [3.7, 5.3, 6.4], "optB88-vdW": [4.3, 5.8, 6.8], "RPBE": [4.1, 5.7, 6.7], "range": [0.6, 0.5, 0.4], "range_without_RPBE": [0.6, 0.5, 0.4]}}, "backward": {"rev-vdW-DF2_zero_point_change_to_the_top_eV": -0.06, "rev-vdW-DF2_prefactor_over_the_top_at_300_°C_per_s": "2.4e+13", "log10_rate_constant_per_s": {"rev-vdW-DF2": [3.1, 5.0, 6.3], "r²SCAN+rVV10": [0.5, 2.8, 4.4], "optB88-vdW": [3.6, 5.3, 6.6], "RPBE": [5.6, 7.0, 8.0], "range": [5.1, 4.2, 3.6], "range_without_RPBE": [3.1, 2.5, 2.2]}}}, "in_rev-vdW-DF2": {"apart": {"Ni(iPr-dad)*": "Ni to 2 Ni and 3 Si; N to 1 Si (×2)", "Ni(CH3CH(CH3)NCHCHNC(CH3)CH3)*": "Ni to 2 Ni and 3 Si; C to 1 Si; N to 1 Si (×2)", "H*": "H to 1 Si"}, "along_the_path": {"before": {"eV_against_the_top_on_the_structures_mesh": -0.47, "parting_C18–H19_Å": 1.11, "bonded": "Ni to 1 Ni and 3 Si; N to 1 Si; C to 1 Ni"}, "top": {"eV_against_the_top_on_the_structures_mesh": 0.0, "parting_C18–H19_Å": 1.56, "bonded": "Ni to 1 Ni and 3 Si; N to 1 Si; C to 1 Ni (×2); H to 1 Si"}, "after": {"eV_against_the_top_on_the_structures_mesh": -0.38, "parting_C18–H19_Å": 2.8, "bonded": "Ni to 1 Ni and 3 Si; N to 1 Si; C to 1 Ni (×2); H to 1 Si"}}, "at_the_top": {"bonds_to_the_slab_Å": {"Ni1–Si(s)": [2.19, 2.26, 2.33], "Ni1–Ni(s)": [2.74], "N12–Si(s)": [1.73], "C13–Ni(s)": [2.14], "C15–Ni(s)": [2.3], "H19–Si(s)": [1.63]}, "own_bonds_Å": {"C2–C6": 1.53, "C6–C8": 1.52, "C6–N12": 1.47, "N12–C13": 1.42, "C13–C15": 1.42, "Ni1–N17": 2.04, "C15–N17": 1.39, "N17–C18": 1.37, "C18–C20": 1.52, "C18–C24": 1.51}, "bader_charge_e": -1.49, "bader_charges_e": {"Ni1": -0.18, "C2": 0.02, "C6": 0.37, "C8": 0.01, "N12": -1.43, "C13": 0.26, "C15": 0.31, "N17": -1.08, "C18": 0.45, "C20": 0.02, "C24": 0.02}, "work_function_eV": {"clean": 4.92, "with_it": 3.95}, "d_band_centre_of_the_bonded_atoms_when_clean_eV": -1.95, "largest_move_of_a_slab_atom_Å": 0.26, "wavenumbers_cm-1": "612i 53 63 81 103 113 141 152 158 168 174 179 198 218 238 240 259 268 287 338 366 399 421 453 476 503 563 645 705 765 831 858 867 896 900 916 927 940 959 990 999 1032 1110 1123 1148 1165 1221 1241 1285 1297 1331 1345 1346 1357 1363 1375 1389 1408 1416 1426 1429 1434 1442 1449 1462 1468 2870 2910 2922 2927 2933 2944 2971 2988 3001 3001 3006 3009 3013 3027 3065", "structure_Å": "Ni1 0.00 0.00 0.91; C2 -0.95 2.61 3.57; H3 -0.74 3.11 4.53; H4 -0.13 2.83 2.87; H5 -0.98 1.53 3.74; C6 -2.28 3.11 2.99; H7 -3.09 2.88 3.71; C8 -2.27 4.62 2.76; H9 -2.10 5.14 3.72; H10 -3.22 4.96 2.34; H11 -1.45 4.91 2.08; N12 -2.63 2.37 1.77; C13 -3.37 1.17 1.91; H14 -4.37 1.29 2.36; C15 -2.86 -0.15 2.02; H16 -3.64 -0.84 2.36; N17 -1.55 -0.62 2.08; C18 -1.39 -1.87 2.61; H19 -1.42 -2.87 1.42; C20 -2.49 -2.58 3.37; H21 -2.13 -3.57 3.67; H22 -2.75 -2.02 4.29; H23 -3.41 -2.73 2.79; C24 -0.01 -2.18 3.13; H25 0.77 -1.62 2.59; H26 0.22 -3.25 3.05; H27 0.04 -1.90 4.20; Si(s) -1.40 0.22 -0.75; Ni(s) -0.21 2.30 -0.55; Si(s) 1.69 1.12 -0.23; Si(s) 1.30 -1.47 -0.20; Si(s) -2.39 2.51 0.05; Ni(s) -3.65 0.43 -0.07; Si(s) -1.28 -3.65 0.00"}}, "notes": ["Whatever has over nine atoms other than H is in a wider cell than the rest. Each energy is taken against its own cell's clean slab."], "run_times": ["a search for a fragment's poses with the learned potential PET-MAD (147 atoms): 1,850 s on 16 vCPUs (Intel Xeon).", "a search for a step's saddles with the learned potential PET-MAD, 2 runs (147 atoms): 1,150 to 2,967 s each on 16 vCPUs (AMD EPYC, Intel Xeon).", "rev-vdW-DF2 search for a saddle and its ends in our DFT code, with the learned potential PET-MAD choosing the steps, 3 runs (147 atoms): 2,027 to 5,575 s each on 16 vCPUs (Intel Xeon).", "rev-vdW-DF2 relaxation of a slab in our DFT code (120 atoms): 55 s on 16 vCPUs (AMD EPYC).", "rev-vdW-DF2 single point on a slab in our DFT code, with a search for lower electronic states, 3 runs (120 to 147 atoms): 36 to 744 s each on 16 vCPUs (AMD EPYC).", "r²SCAN+rVV10 single point on a slab in our DFT code, with a search for lower electronic states, 2 runs (120 to 147 atoms): 214 to 245 s each on 16 vCPUs (AMD EPYC).", "optB88-vdW single point on a slab in our DFT code, with a search for lower electronic states, 2 runs (120 to 147 atoms): 69 to 108 s each on 16 vCPUs (AMD EPYC, Intel Xeon).", "RPBE single point on a slab in our DFT code, with a search for lower electronic states, 2 runs (120 to 147 atoms): 54 to 82 s each on 16 vCPUs (AMD EPYC).", "searches for saddles and their ends with a learned potential, and not DFT (147 atoms): 12 s on one shared H100.", "rev-vdW-DF2 force constants of an adsorbate by finite differences in our DFT code, 5 runs (147 atoms): 909 to 5,783 s each on 16 vCPUs (AMD EPYC, Intel Xeon)."]}